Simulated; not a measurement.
{"formula": "Ta4Co5As5", "space_group": "I-4", "property": "point defect", "of": {"defect": "interstitial H"}, "method": {"name": "HSE06 supercell at one k-point, with the atoms held where r²SCAN left them after a search in PBEsol, and corrected for its size", "program": "VASP 6.6.1, with our DFT code for the band gap and the permittivities, and pydefect 0.10.1 for the correction", "known_error": "Hydrogen's levels were 0.09 eV from measured ones on average in eight semiconductors."}, "notes": ["Only its likeliest places were calculated, so a lower one may have been missed. Only the nearest neighbours are listed, so longer bonds may be left out.", "HSE06 may make the gap of a non-magnetic compound of Co far too wide, as it does pyrite's by over 1 eV, so levels may lie nearer one edge or both than is given.", "The remaining notes are on the crystal's structure and ground state.", "The gap in r²SCAN is typically 20 to 30% too narrow, by our tests."], "values": {"host_band_gap_eV": 1.89, "stable_charges": [1, -1], "transition_levels": [{"charges": "+1/-1", "above_valence_band_eV": 1.55, "below_conduction_band_eV": 0.34}]}, "structure": {"cell": {"a": 8.854, "c": 5.656}, "sites": [["Ta", "8g", 0.0979, 0.2003, 0.2517], ["Co", "2a", 0, 0, 0], ["Co", "8g", 0.1061, 0.7095, 0.4876], ["As", "2c", 0, 0.5, 0.25], ["As", "8g", 0.0946, 0.2124, 0.7512]], "relaxed_in": "r²SCAN", "starting_structure": "a calculated one from the Open Quantum Materials Database"}, "ground_state": {"method": "r²SCAN", "program": "our DFT code", "energy_above_hull_meV_per_atom": 0, "magnetic_order": "none"}, "notes_on_the_results": {"notes": ["Charges from +1 to −1 were calculated, in a supercell of 56 atoms whose images lie 10.5 Å apart. There, at one mean-value k-point, away from Γ, VASP relaxed 13 defect structures with PBEsol, and then, with r²SCAN, the best at each charge that the defect held. A relaxation stops, often at its first step in the second functional, once it is predicted to gain under 4 meV more in the first or 8 meV in the second, and that gain is counted. One that runs out of steps may have up to 50 meV left. The size correction (after Kumagai and Oba) uses a static permittivity of 25.", "VASP then ran HSE06 on three of the defect's structures and on the perfect cell, with the atoms held. Those are the states that were stable in r²SCAN or might become so, and the hybrid hasn't tested any other charge. The valence-band top is the perfect cell's highest level, moved by r²SCAN's step from its k-point to the true top, and the gap of 1.9 eV is HSE06's by our DFT code. These values leave out spin–orbit coupling, which narrows the ground state's gap by 0.02 eV.", "As the Fermi level rises through the gap, the defect's charge goes from +1 to −1. (+1/−1) lies 1.55 eV above the valence-band top and 0.34 eV below the conduction-band bottom. It takes more than one electron at once (negative U), and there the charge 0 lies 0.29 eV higher by a hydrogen-like estimate.", "Counting from the valence-band top, the study from r²SCAN's energies, in the same gap, has (+1/−1) at 1.63 eV.", "At a charge of +1, it has 1 Co at 1.50 Å. At a charge of −1, it has 4 Ta at 2.30 to 2.36 Å, 4 As at 2.53 to 2.57 Å and 4 Co at 2.78 Å."]}, "run_times": {"this_property": ["Our DFT code, r²SCAN single point (14 atoms, 45 k-points): 15 s on 4 vCPUs (AMD EPYC).", "Our DFT code, HSE06 single point with band energies (14 atoms, 81 k-points, bands at 7 k-points): 3.9 min on 16 vCPUs (AMD EPYC).", "Our DFT code, r²SCAN single point with band energies (14 atoms, 5×5×5 k-mesh, bands at 4 k-points): 26 s on 4 vCPUs (AMD EPYC).", "Our DFT code, r²SCAN DFPT Γ-point phonons, permittivity and Born charges with their ground state (14 atoms, 96 k-points, further k-points of its own for the field's response): 77 s on 16 vCPUs (AMD EPYC).", "pydefect, finite-size charge corrections, 15 runs: 2 to 4 s each on 4 vCPUs (AMD EPYC), summing to 43 s.", "Its runs, timed or not, include those on the perfect crystal, and the semilocal search for the defect's structures."]}}